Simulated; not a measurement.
{"formula": "GaAl3N4", "space_group": "Cm", "property": "point defect", "of": {"defect": "Al vacancy", "site": ["Al", "2a", 0.7503, 0, 0.0836]}, "method": {"name": "r²SCAN supercell at one k-point, searched from several starting structures in PBEsol, corrected for its size, and set against HSE06's band edges", "program": "VASP 6.6.1, with our DFT code for the band edges and the permittivity, and pydefect 0.10.1 for the correction", "known_error": "This sort of defect wasn't checked systematically, but donors' levels deeper than 0.1 eV were 0.4 eV from measured ones on average, and anion vacancies' 0.6 eV, and localised holes were up to 0.8 eV too deep; formation energies were 0.5 eV off for Schottky and Frenkel pairs, nearly all in halides, and a like calculation of neutral oxygen vacancies was 0.8 eV off."}, "notes": ["At a charge of −1 or above, the vacancy's holes can bond the anions around it in many ways. So further starting structures brought those anions together, or moved one towards the empty site. The most promising new structures, if any, were also relaxed in r²SCAN, and count where it finds them clearly lower. A still lower one isn't ruled out.", "The remaining notes are on the crystal's structure and ground state.", "The gap in r²SCAN is typically 20 to 30% too narrow, by our tests."], "caution": "Some of these results are doubtful; see the notes after them.", "structure": {"cell": {"a": 11.437, "b": 3.125, "c": 5.41, "beta": 118.23}, "sites": [["Ga", "2a", 0, 0, 0], ["Al", "2a", 0.2479, 0, 0.5825], ["Al", "2a", 0.4992, 0, 0.4999], ["Al", "2a", 0.7503, 0, 0.0836], ["N", "2a", 0.1937, 0, 0.1936], ["N", "2a", 0.4357, 0, 0.7633], ["N", "2a", 0.6886, 0, 0.6899], ["N", "2a", 0.9389, 0, 0.2791]], "relaxed_in": "r²SCAN", "starting_structure": "an ordered model of a disordered alloy, made by putting other elements into a structure from the Materials Project or the Crystallography Open Database and relaxing it with the learned potential PET-OMat"}, "values": {"host_band_gap_eV": 4.89, "stable_charges": null, "transition_levels": [{"charges": "-1/-2", "above_valence_band_eV": null, "below_conduction_band_eV": null}, {"charges": "-2/-3", "above_valence_band_eV": 3.08, "below_conduction_band_eV": 1.81, "kind": "hole localised at the defect"}], "formation_energy_with_fermi_level_at_valence_band_top_eV": {"+3": 4.94, "-1": null, "-2": 11.45, "-3": 14.53}, "formation_energy_with_fermi_level_in_mid_gap_eV": 6.56, "growth_for_these_energies": {"favours_the_defect": "most", "chemical_potentials_from_elements_at_0_K_eV": {"Al": -2.23}, "in_equilibrium_with": ["N₂ gas at 1000 K and 1 bar", "solid AlN from the Materials Project"]}, "opposite_growth": {"chemical_potentials_from_elements_at_0_K_eV": {"Al": -1.96}, "in_equilibrium_with": ["elemental Ga", "solid AlN from the Materials Project", "solid GaN from the Materials Project"], "adds_to_formation_energy_eV": 0.28}, "unpaired_electrons": {"-2": 1, "-3": 0}, "capture_of_a_carrier": {"charge_before": -2, "captures": "electron", "zero_phonon_line_eV": 1.81, "relaxation_energy_eV": 0.7, "mean_phonon_energy_meV": 76, "huang_rhys_factor": 9.2, "classical_barrier_to_nonradiative_capture_eV": 0.45, "emission_peak_if_radiative_eV": 1.12, "emission_width_at_300_K_eV": 0.57}}, "ground_state": {"method": "r²SCAN", "program": "our DFT code", "energy_above_hull_meV_per_atom": 5, "magnetic_order": "none"}, "notes_on_the_results": {"notes": ["Charges from +3 to −3 were calculated, in a supercell of 64 atoms whose images lie 9.7 Å apart. There, at one mean-value k-point, away from Γ, VASP relaxed 49 defect structures with PBEsol, and then, with r²SCAN, the best at each charge that the defect held. A relaxation stops, often at its first step in the second functional, once it is predicted to gain under 4 meV more in the first or 8 meV in the second, and that gain is counted. One that runs out of steps may have up to 50 meV left. The size correction (after Kumagai and Oba) uses a static permittivity of 8.1 to 9.4 by axis. Of three sites it is on the one that is lowest at a charge of −3, by 0.11 and 0.22 eV in PBEsol. Its other charges were started only there, and on another site its levels may differ.", "Aligned by the mean electrostatic potential, HSE06's valence-band top lies 0.64 eV below r²SCAN's, and its conduction-band bottom 0.14 eV above r²SCAN's, whose gap is 4.12 eV with the supercell's settings. Unless it is said below, a deep level stays put while those edges move, so its depth changes by that edge's shift.", "At the level (−2/−3) the hole is localised on a single N (one with 2 Al and 1 Ga neighbours). Its energy is taken from the orbital that it empties, in the distorted cell with that orbital filled, since r²SCAN would spread it out, and moves with the valence-band top from r²SCAN to HSE06.", "At a charge of −3, its 4 nearest N (at first 1.90 Å away) move about 0.25 Å outwards. At a charge of +3, one N atom nearby moves 2.0 Å, into the empty site, and then has 3 N at 1.53 to 1.58 Å. At a charge of −2 the defect has the localised hole. 70% of its orbital is on one N. The N's 2 bonds to Al, of 1.79 Å, lengthen by 0.07 Å, and its bond to Ga, of 1.86 Å, lengthens by 0.07 Å.", "At a charge of +1 it or the atoms near it can rearrange, but the best such structure that was found misses being stable by 0.17 eV where it comes nearest: one N atom nearby moves 2.1 Å, into the empty site, and then has 3 N at 1.56 to 1.60 Å.", "These energies put the crystal 5 meV per atom above its competing phases of other formulas, which is within the functional's error, so it is taken as level with them, which narrows the chemical potentials' range or fixes them.", "At a charge of −2 the defect can capture an electron from the conduction-band bottom, which frees 1.81 eV. The atoms then move, by 1.2 amu^½ Å in mass-weighted distance, and give 0.70 eV to phonons, so the emission peaks at 1.12 eV. Of that relaxation, 0.29 eV is the correction for the cell's size, mostly for the ions' polarisation beyond it. The motion and its forces are only those within the cell. By the forces that set off that motion, the phonons' mean energy is 76 meV, and so the Huang–Rhys factor is 9.2. That makes the band 0.54 eV wide at half its height in the cold, and 0.57 eV at 300 K. The two states' parabolas cross 0.45 eV up, which is the classical barrier to capture without light. Any error in HSE06's gap passes into these energies. Stiff modes rule the phonons' mean energy, so the Huang–Rhys factor is a lower bound. In our tests in GaN, this method's emission peaks were 0.15 to 0.9 eV too low.", "These further numbers aren't settled. States at a charge of 0 and −1 aren't counted, since this method can't put a further, loosely held hole on the same footing as the trapped first one. If they are counted, then by r²SCAN's own states, at +3, +2, +1, 0, −1, −2 and −3, without the trapped one, (+3/0) lies 0.74 eV above the valence-band top, (0/−1) lies 1.96 eV above the valence-band top and (−1/−2) lies 2.34 eV below the conduction-band bottom.", "Whether a charge more positive than −1 is stable isn't known, since that turns on an energy that this method can't give.", "These numbers aren't settled, and are only for information. The charges that came out stable are +3, −2 and −3. With the Fermi level at the valence-band top, the formation energy came out at 6.37 eV at a charge of +2, 7.72 eV at +1 and 11.20 eV or less at −1. A bound isn't a run's energy, but that of the next charge with a weakly bound carrier added. Counted from the valence-band top, the runs put the level (+3/−2) at 1.30 eV.", "N₂ is taken as no richer than at 1000 K and 1 bar, and all else is at 0 K. With the Fermi level less than 0.05 eV below the conduction-band bottom its energy is below zero, so it would form until it had pushed the Fermi level back.", "The size correction reaches 3.0 eV, so the energy at a charge of −3 is less sure. At a charge of +3 it has in effect become N on Al's site beside a vacancy of N. No barrier to that change was calculated, so a plain vacancy may persist, with other levels. Only the nearest neighbours are listed, so longer bonds may be left out. HSE06 often makes so wide a gap too narrow, by a few tenths of an eV or, in the widest, by over 2 eV, so levels may lie further from one edge or both than is given, and one just inside the true gap may be missed. The edges' error also passes into the formation energies of charged states, and of those with a shallow or localised carrier.", "Another form of this crystal is 3 meV per atom lower, so this one may be unstable to a distortion that this supercell can't hold."]}, "run_times": {"this_property": ["Our DFT code, r²SCAN single point (8 atoms, 120 k-points): 4 s on 4 vCPUs (Intel Xeon 6975P-C).", "Our DFT code, HSE06 single point (8 atoms, 72 k-points): 10 s on 16 vCPUs (AMD EPYC).", "Our DFT code, r²SCAN single point with band energies (8 atoms, 243 k-points, bands at 4 k-points): 7 s on 4 vCPUs (AMD EPYC 9R45).", "Our DFT code, r²SCAN DFPT Γ-point phonons, permittivity and Born charges with their ground state (8 atoms, 120 k-points, further k-points of its own for the field's response): 43 s on 4 vCPUs (Intel Xeon Platinum 8488C).", "pydefect, finite-size charge corrections, 59 runs: 2 to 4 s each on 4 vCPUs, summing to 2.3 min.", "Its runs, timed or not, include those on the perfect crystal, and any on an element, but not those behind its hull of competing phases."]}}